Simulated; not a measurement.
{"formula": "CePaN2Se", "space_group": "Cm", "property": "magnetic ground state among collinear orders", "method": {"name": "r²SCAN", "program": "dft", "known_error": "On compounds of Ce, Yb and the actinides in our tests, it told rightly whether a magnet has a net moment or is an antiferromagnet in 29 of 41, and gave moments to 30 of 43 that have no magnetic order. Its competing phases and elements may have used any of our builds. Put on one zero, their energies agreed within 0.13 meV per atom in nine of ten, but about one magnetic run in fifty ended in another state."}, "notes": ["The moments are spins alone, and a site's is that within a sphere whose radius is about 0.4 of its atom's shortest bond.", "The values with spin–orbit coupling rest on a further run, with no atom moved and the spins started along c. All the others leave it out. A small change in Ce's spin doesn't show that the coupling matters little.", "The crystal's structure is within 0.1 Å of space group Amm2.", "Few compounds of Pa have been made, so a missing competing phase is likelier than usual.", "r²SCAN leaves the 4f electron of trivalent Ce at the Fermi level, which can make an insulator a metal. A partly filled 4f shell has several states in r²SCAN, and a calculation can end in one that is up to 0.1 eV per atom above the lowest.", "The ground state's two gaps alone don't show whether spin–orbit coupling has inverted the bands.", "Beside the open 4f shell of trivalent Ce, Eu or Yb, the gap in r²SCAN usually opens at the 4f levels, and was 4 to 8 times too narrow in our tests on five oxides.", "The moment on Ce is the spin alone, without the orbital moment, which opposes the spin and is usually larger."], "caution": "Some of these results are doubtful; see the notes after them.", "values": {"magnetic_order": "ferromagnetic", "kind_of_order_is_decided_in_this_method": false, "net_moment_μB_per_formula_unit": 1.0, "magnetisation_T": 0.12, "site_moments_μB": {"Ce": 0.88, "Pa": 0.03}, "with_spin_orbit": {"sizes_of_spin_moments_μB": {"Ce": 0.86}, "net_spin_moment_μB_per_formula_unit": 0.98}, "without_it_on_the_same_k_points": {"sizes_of_spin_moments_μB": {"Ce": 0.88}, "net_spin_moment_μB_per_formula_unit": 1.0}, "list_of_orders": [{"order": "parallel spins", "energy_meV_per_magnetic_atom": 0}, {"order": "spins opposed in all of the Ce–Ce pairs at 3.94 Å, none at 4.13 Å and half at 6.52 Å", "energy_meV_per_magnetic_atom": 0.2}, {"order": "spins opposed in none of the Ce–Ce pairs at 3.94 Å, none at 4.13 Å and all at 6.52 Å", "energy_meV_per_magnetic_atom": 0.5}, {"order": "spins opposed in all of the Ce–Ce pairs at 3.94 Å, all at 4.13 Å and half at 6.52 Å", "energy_meV_per_magnetic_atom": 0.6}]}, "structure": {"cell": {"a": 12.432, "b": 3.943, "c": 4.13, "beta": 90.17}, "sites": [["Ce", "2a", 0, 0, 0], ["Pa", "2a", 0.32, 0, 0.5008], ["N", "2a", 0.3808, 0, 0.0014], ["N", "2a", 0.8989, 0, 0.5013], ["Se", "2a", 0.6326, 0, 0.5062]], "relaxed_in": "r²SCAN", "starting_structure": "a calculated one from the Alexandria database"}, "ground_state": {"method": "r²SCAN", "program": "dft", "energy_above_hull_meV_per_atom": 0}, "notes_on_the_results": {"notes": ["By their coarse meshes of k-points, the list's energies can be several meV off.", "The crystal's relaxation moved far from the starting structure.", "The crystal's relaxation began in space group I4mm with 5 atoms in the primitive cell, and didn't keep that symmetry.", "The magnetic order is undecided, since the lowest states are too close to rank with confidence. One of them has opposed spins and no net moment, and the values are for another.", "This is the lowest state found from seven collinear starts. The list's distances and energies, per Ce, are from rougher runs with fewer k-points, on the structure relaxed from parallel spins. With the two compared states relaxed and with the full k-points, the best other state lies 0.2 meV per Ce higher. The gap depends on the order: in r²SCAN and on the same k-points, another state, with opposed spins and no net moment, has a gap that is 0.06 eV wider. The list leaves out further states, from +1.2 up.", "The search for the ground state has two passes, and its times and messages cover both. That descent is used where it ends clearly lower. The competing phases had no such descent, so a magnetic one may have a lower state too, which would raise the crystal against it. Other runs, those with parallel spins too, may have ended in higher fillings of the orbitals with no warning, so the differences between the magnetic orders can be off either way.", "The filling of the orbitals can lower the symmetry, and so split sites and k-points that would be equivalent. The space group, polarity and names of k-points here are those of the structure with any slight distortion averaged out."]}}